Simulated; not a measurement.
{"formula": "BiSe2", "space_group": "C2/m", "property": "electronic permittivity and Born charges", "method": {"name": "HSE06 perturbation theory, with the ions held, on the structure from r²SCAN+rVV10", "program": "dft", "known_error": "In our tests of HSE06 on 19 crystals without moments, the electronic permittivity was typically 2% from the measured one, and at worst 35% too low."}, "notes": ["The structure's stability wasn't tested in HSE06.", "The remaining notes are on the crystal's structure and ground state.", "A crystal with this formula and space group has been made, but this one began from another, predicted structure, and needn't have the same arrangement of atoms.", "The ground state's two gaps alone don't show whether spin–orbit coupling has inverted the bands.", "Without spin–orbit coupling, the gap in r²SCAN+rVV10 of a compound of Pb, Bi or Po can be far wider than the real one, as it is in PbTe and Bi₂Te₃.", "With spin–orbit coupling a gap in r²SCAN+rVV10 is usually too narrow, unless the bands are inverted, so it needn't be nearer the real one than the gap without."], "caution": "Some of these results are doubtful; see the notes after them.", "values": {"electronic_permittivity": null, "refractive_index": null, "principal_refractive_indices": null, "birefringence": null, "reflectance_below_the_gap": null, "electronic_polarisability_Å3_per_formula_unit": null, "electronic_permittivity_tensor": null, "born_charges_e": null}, "structure": {"cell": {"a": 10.944, "b": 4.174, "c": 9.276, "beta": 127.7}, "sites": [["Bi", "4i", 0.0419, 0, 0.3251], ["Se", "4i", 0.3126, 0, 0.3795], ["Se", "4i", 0.4181, 0, 0.0426]], "relaxed_in": "r²SCAN+rVV10", "starting_structure": "a calculated one from the Alexandria database"}, "ground_state": {"method": "r²SCAN+rVV10", "program": "dft", "energy_above_hull_meV_per_atom": 41, "magnetic_order": "none"}, "notes_on_the_results": {"notes": ["The numbers that follow are only as calculated, and are too unsure to count as results. The response to a field didn't converge with the k-points of our usual mesh, and no finer one was run.", "Electronic permittivity ε∞, with the ions held: 14.84 along b, and from 10.47 to 12.38 in the plane of a and c, with a mean of 12.56. Well below the gap and above the vibrations, the mean gives a refractive index of 3.545, and the birefringence is 0.616. Light that passes straight through the layers has indices of 3.477 and 3.852, which differ by 0.375.", "Born charges in e, as means over directions: Bi +5.15 (principal values +3.93, +4.62 and +6.90), Se1 −3.26 (principal values −3.68, −3.50 and −2.60), Se2 −1.89 (principal values −3.22, −2.02 and −0.43).", "Where the gap without exact exchange is narrow or closed, as it is here, HSE06's electronic permittivity can be far off.", "Spin–orbit coupling more than halves the gap in r²SCAN+rVV10, so these values, which leave it out, may be far off.", "The remaining notes are on the crystal's structure and ground state.", "Another structure of this formula, one from the Materials Project in space group C2/m too but with its atoms arranged differently, lies 26 meV per atom below the crystal."]}, "run_times": {"this_property": ["HSE06 single point (6 atoms, 48 k-points): 13 s on 16 vCPUs (AMD EPYC).", "HSE06 DFPT permittivity and Born charges with their ground state (6 atoms, 48 k-points): 16 min on 16 vCPUs (AMD EPYC).", "Together these used 4.2 vCPU-hours."]}}